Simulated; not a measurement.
{"formula": "CaNiAuSi2", "space_group": "I-4m2", "property": "plasma frequency and Fermi velocity", "method": {"name": "r²SCAN", "program": "The DFT code and BoltzTraP2 26.3.1", "known_error": "In our tests on 28 metals, its plasma frequencies missed the measured ones by 13% in the median and were mostly too high, most of all in the magnets Fe and FeSn, at 1.7 and 2.6 times the measured."}, "notes": ["BoltzTraP2 interpolated the bands from 264 irreducible k-points. The sums over the Fermi surface are at 300 K, without spin–orbit coupling. The plasma frequency is Drude's, unscreened. All electrons are taken to have one mean free path λ, which isn't calculated. Correlations that make electrons heavier are left out."], "values": {"plasma_frequency_eV": 5.07, "rms_fermi_velocity_1e5_m_per_s": 5.78, "resistivity_times_mean_free_path_1e-16_ohm_m2": 11.9, "lowest_plasma_frequency_eV": 5.0, "highest_plasma_frequency_eV": 5.21, "resistivity_times_mean_free_path_along_best_axis_1e-16_ohm_m2": 11.4, "resistivity_times_mean_free_path_along_worst_axis_1e-16_ohm_m2": 12.1}, "structure": {"cell": {"a": 4.141, "c": 9.89}, "sites": [["Ca", "2a", 0, 0, 0], ["Ni", "2c", 0, 0.5, 0.25], ["Au", "2d", 0, 0.5, 0.75], ["Si", "4e", 0, 0, 0.3799]], "relaxed_in": "r²SCAN", "starting_structure": "a calculated one from the Open Quantum Materials Database"}, "ground_state": {"method": "r²SCAN", "program": "dft", "energy_above_hull_meV_per_atom": 105, "magnetic_order": "none"}, "notes_on_the_results": {"notes": ["The plasma frequency is 5.00 eV in the ab plane and 5.21 along c, with a root mean square of 5.07. On their own k-mesh, these sums have 0.50 states per eV and atom at the Fermi level.", "The resistivity times λ is 12.1 × 10⁻¹⁶ Ω m² in the ab plane and 11.4 along c, with a harmonic mean of 11.9."]}, "run_times": {"this_property": ["r²SCAN single point with band energies, 3 runs (5 atoms, 512 k-points): from 11 s (bands at 264 k-points) to 60 s (bands at 320 k-points) on 4 vCPUs, summing to 84 s.", "BoltzTraP2, band interpolation and Boltzmann transport, 2 runs (5 atoms, 4 bands): 7 s (264 irreducible k-points) and 9 s (89 irreducible k-points) on 4 vCPUs (AMD EPYC).", "Together these used 6.7 vCPU-minutes."]}}